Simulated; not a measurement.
{"material": "amorphous B₀.₆Mg₀.₄O₁.₃ on 4H-SiC", "family": "amorphous insulators on GaN and silicon carbide", "design": {"channel": "4H-SiC", "host": "B", "guest": "Mg", "share": 0.4, "nitrogen": 0}, "what": "one periodic stack of amorphous B₀.₆Mg₀.₄O₁.₃ and 4H-SiC(0001), with two interfaces", "formula": "Mg21B32C120H24O81Si120", "method": "Quenched from the melt with the learned potential PET-MAD, and partly relaxed in r²SCAN with the channel's inner planes held. The barriers use this stack's line-up, HSE06 edges for the channel, and dielectric-dependent PBE0 edges for the vibrating glass. The channel is two mirrored halves, whose backs are capped with hydrogen and face each other across a gap.", "check_against_measurements": {"summary": "Barriers for holes were compared with 18 photoemission values from three groups, mostly of simple oxides on GaN. A change of insulator within one group's values was 0.63 eV off, against 1.03 eV for predicting no change, but among the metal oxides alone it was hardly better than predicting no change. Barriers for electrons failed the same check (1.6 eV off, no better than no change), and oxynitrides, the interface's own dipole and the other properties are unchecked.", "properties": {"barrier for holes": {"bar": "missed, with an error in a change of 0.63 eV, where 0.5 was allowed and predicting no change gives 1.03", "least_change_taken_as_resolved": "0.65 eV"}}, "failed": {"barrier for electrons": "an error in a change of 1.63 eV, against a bar of 0.50 and 1.60 for predicting no change"}}, "known_limit": "Against 12 measured cases on GaN and SiC, ten of this method's conduction edges were within about 0.8 eV, as often high as low. MgO's was about 3 eV too low, and that of an oxide of Al and Ti 1.5 eV too high. So a change in the barrier for electrons between insulators was no better than predicting none.", "caveats": ["By our own rule, a cell is partly crystallised if its cations' strongest Bragg peak is over half a perfect crystal's. Glassy ones have 0.15 to 0.4 of it, and some lie between.", "The hybrid's gaps of these glasses can miss those of real films by about 2 eV either way. Silica's is 9.9 eV against a measured 8.9 (Afanas'ev and Stesmans, 2000), and MgO's barriers on GaN are 2.3 eV for holes and 0.1 for electrons, against a measured 1.2 and 2.8 (Supardan and colleagues, 2019)."], "quench_ps": 14.7, "partly_crystallised": false, "strongest_bragg_peak_of_the_cations": 0.135, "barriers_ev": {"electrons": 1.99, "holes": 3.244}, "r2scan_gap_at_one_k_point_ev": 3.048, "largest_force_left_ev_angstrom": 0.223, "structure_from_learned_potential": {"lattice_angstrom": [[9.228, 5.328, 0.0], [-9.228, 5.328, 0.0], [0.0, 0.0, 46.905]], "sites_fractional": [["Si", 0.0012, 0.4964, 0.5839], ["Si", 0.1695, 0.8341, 0.5837], ["Si", 0.9952, 0.0012, 0.5833], ["Si", 0.1693, 0.3333, 0.5851], ["Si", 0.3364, 0.6664, 0.5865], ["Si", 0.3317, 0.1615, 0.5841], ["Si", 0.503, 0.499, 0.5836], ["Si", 0.6699, 0.8393, 0.5837], ["Si", 0.4989, 0.9979, 0.587], ["Si", 0.6598, 0.334, 0.584], ["Si", 0.8398, 0.6694, 0.5854], ["Si", 0.835, 0.1747, 0.5837], ["C", 0.1675, 0.6649, 0.5718], ["C", 0.3352, 0.9982, 0.5706], ["C", 0.1654, 0.165, 0.5714], ["C", 0.3361, 0.5009, 0.5717], ["C", 0.5006, 0.8334, 0.572], ["C", 0.4964, 0.3315, 0.5697], ["C", 0.6712, 0.6696, 0.572], ["C", 0.8327, 0.0059, 0.5701], ["C", 0.6642, 0.168, 0.5719], ["C", 0.8332, 0.4996, 0.572], ["C", 0.0015, 0.8354, 0.5712], ["C", 0.0037, 0.3342, 0.5701], ["Si", 0.1671, 0.6661, 0.531], ["Si", 0.334, 0.9997, 0.5307], ["Si", 0.1664, 0.1665, 0.5308], ["Si", 0.3337, 0.5003, 0.5311], ["Si", 0.4997, 0.8333, 0.5312], ["Si", 0.4991, 0.3327, 0.5301], ["Si", 0.6676, 0.6672, 0.5309], ["Si", 0.8331, 0.0015, 0.5302], ["Si", 0.6655, 0.1665, 0.5311], ["Si", 0.8331, 0.5, 0.5309], ["Si", 0.0002, 0.8336, 0.5306], ["Si", 0.0009, 0.3334, 0.5303], ["C", 0.1667, 0.5, 0.5173], ["C", 0.3333, 0.8333, 0.5173], ["C", 0.1667, 1.0, 0.5173], ["C", 0.3333, 0.3333, 0.5173], ["C", 0.5, 0.6667, 0.5173], ["C", 0.5, 0.1667, 0.5173], ["C", 0.6667, 0.5, 0.5173], ["C", 0.8333, 0.8333, 0.5173], ["C", 0.6667, 1.0, 0.5173], ["C", 0.8333, 0.3333, 0.5173], ["C", 0.0, 0.6667, 0.5173], ["C", 0.0, 0.1667, 0.5173], ["Si", 0.1667, 0.5, 0.4769], ["Si", 0.3333, 0.8333, 0.4769], ["Si", 0.1667, 1.0, 0.4769], ["Si", 0.3333, 0.3333, 0.4769], ["Si", 0.5, 0.6667, 0.4769], ["Si", 0.5, 0.1667, 0.4769], ["Si", 0.6667, 0.5, 0.4769], ["Si", 0.8333, 0.8333, 0.4769], ["Si", 0.6667, 1.0, 0.4769], ["Si", 0.8333, 0.3333, 0.4769], ["Si", 0.0, 0.6667, 0.4769], ["Si", 0.0, 0.1667, 0.4769], ["C", 0.1667, 0.6667, 0.4634], ["C", 0.3333, 0.0, 0.4634], ["C", 0.1667, 0.1667, 0.4634], ["C", 0.3333, 0.5, 0.4634], ["C", 0.5, 0.8333, 0.4634], ["C", 0.5, 0.3333, 0.4634], ["C", 0.6667, 0.6667, 0.4634], ["C", 0.8333, 0.0, 0.4634], ["C", 0.6667, 0.1667, 0.4634], ["C", 0.8333, 0.5, 0.4634], ["C", 0.0, 0.8333, 0.4634], ["C", 0.0, 0.3333, 0.4634], ["Si", 0.1667, 0.6667, 0.4232], ["Si", 0.3333, 0.0, 0.4232], ["Si", 0.1667, 0.1667, 0.4232], ["Si", 0.3333, 0.5, 0.4232], ["Si", 0.5, 0.8333, 0.4232], ["Si", 0.5, 0.3333, 0.4232], ["Si", 0.6667, 0.6667, 0.4232], ["Si", 0.8333, 0.0, 0.4232], ["Si", 0.6667, 0.1667, 0.4232], ["Si", 0.8333, 0.5, 0.4232], ["Si", 0.0, 0.8333, 0.4232], ["Si", 0.0, 0.3333, 0.4232], ["C", 1.0, 0.5, 0.4099], ["C", 0.1667, 0.8333, 0.4099], ["C", 0.0, 0.0, 0.4099], ["C", 0.1667, 0.3333, 0.4099], ["C", 0.3333, 0.6667, 0.4099], ["C", 0.3333, 0.1667, 0.4099], ["C", 0.5, 0.5, 0.4099], ["C", 0.6667, 0.8333, 0.4099], ["C", 0.5, 1.0, 0.4099], ["C", 0.6667, 0.3333, 0.4099], ["C", 0.8333, 0.6667, 0.4099], ["C", 0.8333, 0.1667, 0.4099], ["Si", 1.0, 0.5, 0.3695], ["Si", 0.1667, 0.8333, 0.3695], ["Si", 0.0, 0.0, 0.3695], ["Si", 0.1667, 0.3333, 0.3695], ["Si", 0.3333, 0.6667, 0.3695], ["Si", 0.3333, 0.1667, 0.3695], ["Si", 0.5, 0.5, 0.3695], ["Si", 0.6667, 0.8333, 0.3695], ["Si", 0.5, 1.0, 0.3695], ["Si", 0.6667, 0.3333, 0.3695], ["Si", 0.8333, 0.6667, 0.3695], ["Si", 0.8333, 0.1667, 0.3695], ["C", 0.1667, 0.6667, 0.3561], ["C", 0.3333, 0.0, 0.3561], ["C", 0.1667, 0.1667, 0.3561], ["C", 0.3333, 0.5, 0.3561], ["C", 0.5, 0.8333, 0.3561], ["C", 0.5, 0.3333, 0.3561], ["C", 0.6667, 0.6667, 0.3561], ["C", 0.8333, 0.0, 0.3561], ["C", 0.6667, 0.1667, 0.3561], ["C", 0.8333, 0.5, 0.3561], ["C", 0.0, 0.8333, 0.3561], ["C", 0.0, 0.3333, 0.3561], ["H", 0.1667, 0.6667, 0.3333], ["H", 0.3333, 0.0, 0.3333], ["H", 0.1667, 0.1667, 0.3333], ["H", 0.3333, 0.5, 0.3333], ["H", 0.5, 0.8333, 0.3333], ["H", 0.5, 0.3333, 0.3333], ["H", 0.6667, 0.6667, 0.3333], ["H", 0.8333, 0.0, 0.3333], ["H", 0.6667, 0.1667, 0.3333], ["H", 0.8333, 0.5, 0.3333], ["H", 0.0, 0.8333, 0.3333], ["H", 0.0, 0.3333, 0.3333], ["Si", 0.9985, 0.4999, 0.0003], ["Si", 0.1619, 0.8319, 0.9993], ["Si", 0.0053, 0.0049, 0.9985], ["Si", 0.1624, 0.3323, 0.9975], ["Si", 0.3327, 0.6722, 0.0013], ["Si", 0.335, 0.1742, 0.0013], ["Si", 0.5001, 0.501, 0.0007], ["Si", 0.6667, 0.8377, 0.9989], ["Si", 0.4959, 0.9962, 0.0006], ["Si", 0.6589, 0.3348, 0.001], ["Si", 0.8326, 0.6699, 0.0005], ["Si", 0.8346, 0.1746, 0.9991], ["C", 0.1647, 0.6676, 0.0138], ["C", 0.3311, 0.0015, 0.0122], ["C", 0.1673, 0.1707, 0.0133], ["C", 0.3312, 0.5016, 0.0115], ["C", 0.5006, 0.8347, 0.0143], ["C", 0.4984, 0.3367, 0.0155], ["C", 0.6654, 0.67, 0.013], ["C", 0.8349, 0.0044, 0.0117], ["C", 0.6623, 0.1669, 0.0124], ["C", 0.8305, 0.5001, 0.0131], ["C", 0.9986, 0.8354, 0.0134], ["C", 0.0007, 0.3357, 0.0134], ["Si", 0.1661, 0.6667, 0.0538], ["Si", 0.3327, 0.0001, 0.0534], ["Si", 0.1664, 0.1675, 0.0535], ["Si", 0.3324, 0.4997, 0.0531], ["Si", 0.5005, 0.8336, 0.0541], ["Si", 0.4998, 0.334, 0.0547], ["Si", 0.6665, 0.6676, 0.0536], ["Si", 0.8339, 0.0008, 0.0528], ["Si", 0.6659, 0.1665, 0.0534], ["Si", 0.8329, 0.5, 0.0537], ["Si", 0.9998, 0.8339, 0.0535], ["Si", 0.0005, 0.3334, 0.0535], ["C", 0.1667, 0.5, 0.067], ["C", 0.3333, 0.8333, 0.067], ["C", 0.1667, 1.0, 0.067], ["C", 0.3333, 0.3333, 0.067], ["C", 0.5, 0.6667, 0.067], ["C", 0.5, 0.1667, 0.067], ["C", 0.6667, 0.5, 0.067], ["C", 0.8333, 0.8333, 0.067], ["C", 0.6667, 1.0, 0.067], ["C", 0.8333, 0.3333, 0.067], ["C", 0.0, 0.6667, 0.067], ["C", 0.0, 0.1667, 0.067], ["Si", 0.1667, 0.5, 0.1074], ["Si", 0.3333, 0.8333, 0.1074], ["Si", 0.1667, 1.0, 0.1074], ["Si", 0.3333, 0.3333, 0.1074], ["Si", 0.5, 0.6667, 0.1074], ["Si", 0.5, 0.1667, 0.1074], ["Si", 0.6667, 0.5, 0.1074], ["Si", 0.8333, 0.8333, 0.1074], ["Si", 0.6667, 1.0, 0.1074], ["Si", 0.8333, 0.3333, 0.1074], ["Si", 0.0, 0.6667, 0.1074], ["Si", 0.0, 0.1667, 0.1074], ["C", 0.1667, 0.6667, 0.1208], ["C", 0.3333, 0.0, 0.1208], ["C", 0.1667, 0.1667, 0.1208], ["C", 0.3333, 0.5, 0.1208], ["C", 0.5, 0.8333, 0.1208], ["C", 0.5, 0.3333, 0.1208], ["C", 0.6667, 0.6667, 0.1208], ["C", 0.8333, 0.0, 0.1208], ["C", 0.6667, 0.1667, 0.1208], ["C", 0.8333, 0.5, 0.1208], ["C", 0.0, 0.8333, 0.1208], ["C", 0.0, 0.3333, 0.1208], ["Si", 0.1667, 0.6667, 0.1611], ["Si", 0.3333, 0.0, 0.1611], ["Si", 0.1667, 0.1667, 0.1611], ["Si", 0.3333, 0.5, 0.1611], ["Si", 0.5, 0.8333, 0.1611], ["Si", 0.5, 0.3333, 0.1611], ["Si", 0.6667, 0.6667, 0.1611], ["Si", 0.8333, 0.0, 0.1611], ["Si", 0.6667, 0.1667, 0.1611], ["Si", 0.8333, 0.5, 0.1611], ["Si", 0.0, 0.8333, 0.1611], ["Si", 0.0, 0.3333, 0.1611], ["C", 1.0, 0.5, 0.1743], ["C", 0.1667, 0.8333, 0.1743], ["C", 0.0, 0.0, 0.1743], ["C", 0.1667, 0.3333, 0.1743], ["C", 0.3333, 0.6667, 0.1743], ["C", 0.3333, 0.1667, 0.1743], ["C", 0.5, 0.5, 0.1743], ["C", 0.6667, 0.8333, 0.1743], ["C", 0.5, 1.0, 0.1743], ["C", 0.6667, 0.3333, 0.1743], ["C", 0.8333, 0.6667, 0.1743], ["C", 0.8333, 0.1667, 0.1743], ["Si", 1.0, 0.5, 0.2147], ["Si", 0.1667, 0.8333, 0.2147], ["Si", 0.0, 0.0, 0.2147], ["Si", 0.1667, 0.3333, 0.2147], ["Si", 0.3333, 0.6667, 0.2147], ["Si", 0.3333, 0.1667, 0.2147], ["Si", 0.5, 0.5, 0.2147], ["Si", 0.6667, 0.8333, 0.2147], ["Si", 0.5, 1.0, 0.2147], ["Si", 0.6667, 0.3333, 0.2147], ["Si", 0.8333, 0.6667, 0.2147], ["Si", 0.8333, 0.1667, 0.2147], ["C", 0.1667, 0.6667, 0.2282], ["C", 0.3333, 0.0, 0.2282], ["C", 0.1667, 0.1667, 0.2282], ["C", 0.3333, 0.5, 0.2282], ["C", 0.5, 0.8333, 0.2282], ["C", 0.5, 0.3333, 0.2282], ["C", 0.6667, 0.6667, 0.2282], ["C", 0.8333, 0.0, 0.2282], ["C", 0.6667, 0.1667, 0.2282], ["C", 0.8333, 0.5, 0.2282], ["C", 0.0, 0.8333, 0.2282], ["C", 0.0, 0.3333, 0.2282], ["H", 0.1667, 0.6667, 0.251], ["H", 0.3333, 0.0, 0.251], ["H", 0.1667, 0.1667, 0.251], ["H", 0.3333, 0.5, 0.251], ["H", 0.5, 0.8333, 0.251], ["H", 0.5, 0.3333, 0.251], ["H", 0.6667, 0.6667, 0.251], ["H", 0.8333, 0.0, 0.251], ["H", 0.6667, 0.1667, 0.251], ["H", 0.8333, 0.5, 0.251], ["H", 0.0, 0.8333, 0.251], ["H", 0.0, 0.3333, 0.251], ["O", 0.8988, 0.3917, 0.759], ["Mg", 0.6789, 0.6867, 0.9427], ["Mg", 0.211, 0.4967, 0.6467], ["O", 0.6587, 0.8376, 0.9638], ["O", 0.9887, 0.9526, 0.7848], ["O", 0.0331, 0.0113, 0.9644], ["O", 0.6774, 0.5596, 0.9114], ["O", 0.8641, 0.0798, 0.9182], ["O", 0.5369, 0.9012, 0.7495], ["O", 0.1547, 0.2843, 0.9037], ["O", 0.9932, 0.4975, 0.9654], ["O", 0.9909, 0.4685, 0.6192], ["Mg", 0.455, 0.4459, 0.6898], ["O", 0.7366, 0.891, 0.709], ["Mg", 0.2595, 0.2408, 0.6447], ["O", 0.1207, 0.7006, 0.715], ["O", 0.1316, 0.8849, 0.8018], ["B", 0.1358, 0.608, 0.6973], ["O", 0.3506, 0.8177, 0.9238], ["Mg", 0.1827, 0.508, 0.8245], ["B", 0.6173, 0.0145, 0.7675], ["O", 0.4941, 0.9919, 0.6213], ["O", 0.5838, 0.3902, 0.8596], ["Mg", 0.6335, 0.0315, 0.7107], ["O", 0.9065, 0.5636, 0.8753], ["Mg", 0.8267, 0.4971, 0.946], ["O", 0.3336, 0.6998, 0.9659], ["B", 0.6107, 0.4155, 0.9125], ["B", 0.169, 0.8553, 0.6464], ["B", 0.0051, 0.8296, 0.7821], ["O", 0.2118, 0.6399, 0.6726], ["Mg", 0.1807, 0.7588, 0.8206], ["B", 0.6434, 0.211, 0.8991], ["O", 0.985, 0.6644, 0.9199], ["O", 0.5652, 0.6479, 0.6912], ["B", 0.7636, 0.248, 0.6786], ["Mg", 0.1901, 0.1764, 0.9393], ["Mg", 0.6928, 0.0285, 0.9434], ["O", 0.4926, 0.4597, 0.8206], ["O", 0.7747, 0.0598, 0.8364], ["O", 0.6203, 0.1599, 0.6786], ["Mg", 0.4709, 0.1265, 0.6481], ["O", 0.1719, 0.129, 0.6801], ["O", 0.5102, 0.4839, 0.9654], ["O", 0.5164, 0.4851, 0.6186], ["O", 0.3323, 0.1536, 0.6185], ["O", 0.6967, 0.8598, 0.6187], ["O", 0.0459, 0.5629, 0.8367], ["B", 0.8267, 0.8958, 0.6307], ["O", 0.8373, 0.232, 0.7016], ["Mg", 0.816, 0.7078, 0.8801], ["O", 0.5876, 0.7456, 0.7775], ["B", 0.6666, 0.3291, 0.8553], ["O", 0.7012, 0.3515, 0.9105], ["O", 0.197, 0.3722, 0.8526], ["B", 0.4933, 0.3409, 0.9556], ["B", 0.8361, 0.9585, 0.9044], ["O", 0.6006, 0.0888, 0.9133], ["O", 0.338, 0.6632, 0.6211], ["Mg", 0.4381, 0.9395, 0.8901], ["O", 0.2863, 0.932, 0.6631], ["O", 0.9621, 0.9863, 0.6183], ["O", 0.5367, 0.8597, 0.6835], ["B", 0.096, 0.9429, 0.8884], ["O", 0.1932, 0.1315, 0.8152], ["B", 0.7074, 0.9625, 0.8574], ["O", 0.8434, 0.2211, 0.7972], ["B", 0.1587, 0.2419, 0.6887], ["O", 0.7876, 0.9332, 0.876], ["O", 0.6329, 0.3446, 0.9659], ["O", 0.6249, 0.2003, 0.8698], ["O", 0.3609, 0.2135, 0.9665], ["O", 0.4255, 0.317, 0.7217], ["O", 0.4933, 0.3387, 0.6583], ["B", 0.8549, 0.8856, 0.7116], ["O", 0.7903, 0.3904, 0.8392], ["O", 0.8307, 0.6705, 0.9653], ["Mg", 0.1465, 0.652, 0.9408], ["B", 0.989, 0.3153, 0.7055], ["Mg", 0.9946, 0.2953, 0.9343], ["B", 0.977, 0.5639, 0.9004], ["B", 0.4965, 0.7575, 0.7605], ["O", 0.0525, 0.2309, 0.7073], ["O", 0.0264, 0.4742, 0.9086], ["O", 0.9448, 0.707, 0.7692], ["O", 0.9668, 0.8806, 0.715], ["O", 0.3257, 0.8475, 0.8539], ["O", 0.1838, 0.6344, 0.7867], ["Mg", 0.005, 0.8411, 0.942], ["B", 0.5516, 0.3922, 0.6325], ["O", 0.8629, 0.6762, 0.6206], ["O", 0.0335, 0.7941, 0.6596], ["O", 0.8317, 0.1932, 0.9649], ["O", 0.3929, 0.6875, 0.8315], ["O", 0.5578, 0.8877, 0.8619], ["Mg", 0.5537, 0.6646, 0.8138], ["B", 0.2671, 0.5787, 0.7763], ["O", 0.1506, 0.3186, 0.9627], ["O", 0.0596, 0.46, 0.7064], ["O", 0.636, 0.3401, 0.6193], ["O", 0.478, 0.3298, 0.9251], ["B", 0.3925, 0.8337, 0.9512], ["B", 0.588, 0.5002, 0.8422], ["B", 0.7456, 0.0967, 0.8101], ["O", 0.3589, 0.648, 0.7535], ["O", 0.1732, 0.8299, 0.6182], ["B", 0.1744, 0.3283, 0.8782], ["O", 0.1552, 0.8189, 0.9649], ["O", 0.1739, 0.3334, 0.6198], ["O", 0.8301, 0.8226, 0.6545], ["B", 0.1119, 0.0091, 0.8025], ["O", 0.6165, 0.0015, 0.7967], ["O", 0.8511, 0.3492, 0.6585], ["B", 0.3711, 0.1813, 0.7222], ["B", 0.5984, 0.7826, 0.6923], ["Mg", 0.3926, 0.8149, 0.6527], ["O", 0.321, 0.0468, 0.7239], ["Mg", 0.0273, 0.5979, 0.7531], ["B", 0.918, 0.5047, 0.8493], ["Mg", 0.1524, 0.8989, 0.7009], ["O", 0.841, 0.8411, 0.9159], ["O", 0.2593, 0.4623, 0.7905], ["O", 0.704, 0.1443, 0.7542], ["O", 0.2518, 0.3768, 0.6753], ["B", 0.8896, 0.3378, 0.6317], ["B", 0.8219, 0.2643, 0.7697], ["B", 0.9087, 0.7598, 0.645], ["Mg", 0.2975, 0.3284, 0.8108], ["O", 0.8398, 0.2056, 0.6187], ["B", 0.4226, 0.8044, 0.8471], ["O", 0.0241, 0.8662, 0.8678], ["O", 0.6779, 0.6433, 0.8472], ["O", 0.1591, 0.0081, 0.9114], ["O", 0.4873, 0.9648, 0.9648]]}, "structure_after_r2scan": {"lattice_angstrom": [[9.228, 5.328, 0.0], [-9.228, 5.328, 0.0], [0.0, 0.0, 46.905]], "sites_fractional": [["Si", 0.0005, 0.4958, 0.5838], ["Si", 0.1691, 0.8332, 0.5837], ["Si", 0.9951, 0.0002, 0.5833], ["Si", 0.1689, 0.3324, 0.5852], ["Si", 0.3363, 0.6653, 0.5862], ["Si", 0.331, 0.1604, 0.5842], ["Si", 0.502, 0.4976, 0.5839], ["Si", 0.6694, 0.8379, 0.5838], ["Si", 0.4987, 0.9968, 0.5866], ["Si", 0.659, 0.3328, 0.584], ["Si", 0.8391, 0.668, 0.5852], ["Si", 0.8346, 0.1735, 0.5836], ["C", 0.1671, 0.6644, 0.5718], ["C", 0.3346, 0.9975, 0.5706], ["C", 0.165, 0.1642, 0.5715], ["C", 0.3357, 0.4997, 0.5717], ["C", 0.5007, 0.8325, 0.5719], ["C", 0.4959, 0.3306, 0.5698], ["C", 0.6703, 0.6682, 0.5722], ["C", 0.8324, 0.0048, 0.5702], ["C", 0.664, 0.1672, 0.5719], ["C", 0.8325, 0.4986, 0.572], ["C", 0.0014, 0.8347, 0.5712], ["C", 0.0035, 0.3335, 0.5701], ["Si", 0.167, 0.6659, 0.5311], ["Si", 0.3339, 0.9996, 0.5307], ["Si", 0.1663, 0.1662, 0.5309], ["Si", 0.3337, 0.5, 0.5311], ["Si", 0.4998, 0.8332, 0.5312], ["Si", 0.4988, 0.3324, 0.5303], ["Si", 0.6673, 0.6668, 0.5311], ["Si", 0.8331, 0.0015, 0.5303], ["Si", 0.6654, 0.1664, 0.5311], ["Si", 0.8329, 0.4997, 0.531], ["Si", 0.0003, 0.8335, 0.5307], ["Si", 0.001, 0.3333, 0.5304], ["C", 0.1667, 0.5, 0.5173], ["C", 0.3333, 0.8333, 0.5173], ["C", 0.1667, 1.0, 0.5173], ["C", 0.3333, 0.3333, 0.5173], ["C", 0.5, 0.6667, 0.5173], ["C", 0.5, 0.1667, 0.5173], ["C", 0.6667, 0.5, 0.5173], ["C", 0.8333, 0.8333, 0.5173], ["C", 0.6667, 1.0, 0.5173], ["C", 0.8333, 0.3333, 0.5173], ["C", 0.0, 0.6667, 0.5173], ["C", 0.0, 0.1667, 0.5173], ["Si", 0.1667, 0.5, 0.4769], ["Si", 0.3333, 0.8333, 0.4769], ["Si", 0.1667, 1.0, 0.4769], ["Si", 0.3333, 0.3333, 0.4769], ["Si", 0.5, 0.6667, 0.4769], ["Si", 0.5, 0.1667, 0.4769], ["Si", 0.6667, 0.5, 0.4769], ["Si", 0.8333, 0.8333, 0.4769], ["Si", 0.6667, 1.0, 0.4769], ["Si", 0.8333, 0.3333, 0.4769], ["Si", 0.0, 0.6667, 0.4769], ["Si", 0.0, 0.1667, 0.4769], ["C", 0.1667, 0.6667, 0.4634], ["C", 0.3333, 0.0, 0.4634], ["C", 0.1667, 0.1667, 0.4634], ["C", 0.3333, 0.5, 0.4634], ["C", 0.5, 0.8333, 0.4634], ["C", 0.5, 0.3333, 0.4634], ["C", 0.6667, 0.6667, 0.4634], ["C", 0.8333, 0.0, 0.4634], ["C", 0.6667, 0.1667, 0.4634], ["C", 0.8333, 0.5, 0.4634], ["C", 0.0, 0.8333, 0.4634], ["C", 0.0, 0.3333, 0.4634], ["Si", 0.1667, 0.6667, 0.4232], ["Si", 0.3333, 0.0, 0.4232], ["Si", 0.1667, 0.1667, 0.4232], ["Si", 0.3333, 0.5, 0.4232], ["Si", 0.5, 0.8333, 0.4232], ["Si", 0.5, 0.3333, 0.4232], ["Si", 0.6667, 0.6667, 0.4232], ["Si", 0.8333, 0.0, 0.4232], ["Si", 0.6667, 0.1667, 0.4232], ["Si", 0.8333, 0.5, 0.4232], ["Si", 0.0, 0.8333, 0.4232], ["Si", 0.0, 0.3333, 0.4232], ["C", 1.0, 0.5, 0.4099], ["C", 0.1667, 0.8333, 0.4099], ["C", 0.0, 0.0, 0.4099], ["C", 0.1667, 0.3333, 0.4099], ["C", 0.3333, 0.6667, 0.4099], ["C", 0.3333, 0.1667, 0.4099], ["C", 0.5, 0.5, 0.4099], ["C", 0.6667, 0.8333, 0.4099], ["C", 0.5, 1.0, 0.4099], ["C", 0.6667, 0.3333, 0.4099], ["C", 0.8333, 0.6667, 0.4099], ["C", 0.8333, 0.1667, 0.4099], ["Si", 1.0, 0.5, 0.3695], ["Si", 0.1667, 0.8333, 0.3695], ["Si", 0.0, 0.0, 0.3695], ["Si", 0.1667, 0.3333, 0.3695], ["Si", 0.3333, 0.6667, 0.3695], ["Si", 0.3333, 0.1667, 0.3695], ["Si", 0.5, 0.5, 0.3695], ["Si", 0.6667, 0.8333, 0.3695], ["Si", 0.5, 1.0, 0.3695], ["Si", 0.6667, 0.3333, 0.3695], ["Si", 0.8333, 0.6667, 0.3695], ["Si", 0.8333, 0.1667, 0.3695], ["C", 0.1667, 0.6667, 0.3561], ["C", 0.3333, 0.0, 0.3561], ["C", 0.1667, 0.1667, 0.3561], ["C", 0.3333, 0.5, 0.3561], ["C", 0.5, 0.8333, 0.3561], ["C", 0.5, 0.3333, 0.3561], ["C", 0.6667, 0.6667, 0.3561], ["C", 0.8333, 0.0, 0.3561], ["C", 0.6667, 0.1667, 0.3561], ["C", 0.8333, 0.5, 0.3561], ["C", 0.0, 0.8333, 0.3561], ["C", 0.0, 0.3333, 0.3561], ["H", 0.1667, 0.6667, 0.3333], ["H", 0.3333, 0.0, 0.3333], ["H", 0.1667, 0.1667, 0.3333], ["H", 0.3333, 0.5, 0.3333], ["H", 0.5, 0.8333, 0.3333], ["H", 0.5, 0.3333, 0.3333], ["H", 0.6667, 0.6667, 0.3333], ["H", 0.8333, 0.0, 0.3333], ["H", 0.6667, 0.1667, 0.3333], ["H", 0.8333, 0.5, 0.3333], ["H", 0.0, 0.8333, 0.3333], ["H", 0.0, 0.3333, 0.3333], ["Si", 0.9989, 0.4977, 0.0004], ["Si", 0.1623, 0.8295, 0.999], ["Si", 0.0051, 0.0019, 0.9987], ["Si", 0.1622, 0.3297, 0.9982], ["Si", 0.3329, 0.6698, 0.0014], ["Si", 0.3359, 0.172, 0.0013], ["Si", 0.5, 0.4985, 0.0003], ["Si", 0.6666, 0.8345, 0.9986], ["Si", 0.4963, 0.994, 0.0004], ["Si", 0.6599, 0.3328, 0.0009], ["Si", 0.8329, 0.6675, 0.0001], ["Si", 0.8343, 0.1721, 0.999], ["C", 0.1651, 0.6657, 0.0138], ["C", 0.3315, 0.9995, 0.012], ["C", 0.1677, 0.168, 0.0135], ["C", 0.3318, 0.4998, 0.0115], ["C", 0.5011, 0.8329, 0.0141], ["C", 0.4991, 0.3349, 0.0154], ["C", 0.6656, 0.6675, 0.0127], ["C", 0.8348, 0.0022, 0.0115], ["C", 0.6625, 0.1649, 0.0123], ["C", 0.831, 0.4986, 0.013], ["C", 0.9988, 0.8329, 0.0133], ["C", 0.0001, 0.3334, 0.0136], ["Si", 0.166, 0.6663, 0.0538], ["Si", 0.3327, 0.9997, 0.0533], ["Si", 0.1664, 0.1669, 0.0535], ["Si", 0.3327, 0.4995, 0.0531], ["Si", 0.5006, 0.8333, 0.054], ["Si", 0.4999, 0.3337, 0.0546], ["Si", 0.6665, 0.6671, 0.0534], ["Si", 0.8339, 0.0003, 0.0527], ["Si", 0.6657, 0.1661, 0.0533], ["Si", 0.8329, 0.4997, 0.0535], ["Si", 0.9998, 0.8333, 0.0534], ["Si", 0.0003, 0.333, 0.0535], ["C", 0.1667, 0.5, 0.067], ["C", 0.3333, 0.8333, 0.067], ["C", 0.1667, 1.0, 0.067], ["C", 0.3333, 0.3333, 0.067], ["C", 0.5, 0.6667, 0.067], ["C", 0.5, 0.1667, 0.067], ["C", 0.6667, 0.5, 0.067], ["C", 0.8333, 0.8333, 0.067], ["C", 0.6667, 1.0, 0.067], ["C", 0.8333, 0.3333, 0.067], ["C", 0.0, 0.6667, 0.067], ["C", 0.0, 0.1667, 0.067], ["Si", 0.1667, 0.5, 0.1074], ["Si", 0.3333, 0.8333, 0.1074], ["Si", 0.1667, 1.0, 0.1074], ["Si", 0.3333, 0.3333, 0.1074], ["Si", 0.5, 0.6667, 0.1074], ["Si", 0.5, 0.1667, 0.1074], ["Si", 0.6667, 0.5, 0.1074], ["Si", 0.8333, 0.8333, 0.1074], ["Si", 0.6667, 1.0, 0.1074], ["Si", 0.8333, 0.3333, 0.1074], ["Si", 0.0, 0.6667, 0.1074], ["Si", 0.0, 0.1667, 0.1074], ["C", 0.1667, 0.6667, 0.1208], ["C", 0.3333, 0.0, 0.1208], ["C", 0.1667, 0.1667, 0.1208], ["C", 0.3333, 0.5, 0.1208], ["C", 0.5, 0.8333, 0.1208], ["C", 0.5, 0.3333, 0.1208], ["C", 0.6667, 0.6667, 0.1208], ["C", 0.8333, 0.0, 0.1208], ["C", 0.6667, 0.1667, 0.1208], ["C", 0.8333, 0.5, 0.1208], ["C", 0.0, 0.8333, 0.1208], ["C", 0.0, 0.3333, 0.1208], ["Si", 0.1667, 0.6667, 0.1611], ["Si", 0.3333, 0.0, 0.1611], ["Si", 0.1667, 0.1667, 0.1611], ["Si", 0.3333, 0.5, 0.1611], ["Si", 0.5, 0.8333, 0.1611], ["Si", 0.5, 0.3333, 0.1611], ["Si", 0.6667, 0.6667, 0.1611], ["Si", 0.8333, 0.0, 0.1611], ["Si", 0.6667, 0.1667, 0.1611], ["Si", 0.8333, 0.5, 0.1611], ["Si", 0.0, 0.8333, 0.1611], ["Si", 0.0, 0.3333, 0.1611], ["C", 1.0, 0.5, 0.1743], ["C", 0.1667, 0.8333, 0.1743], ["C", 0.0, 0.0, 0.1743], ["C", 0.1667, 0.3333, 0.1743], ["C", 0.3333, 0.6667, 0.1743], ["C", 0.3333, 0.1667, 0.1743], ["C", 0.5, 0.5, 0.1743], ["C", 0.6667, 0.8333, 0.1743], ["C", 0.5, 1.0, 0.1743], ["C", 0.6667, 0.3333, 0.1743], ["C", 0.8333, 0.6667, 0.1743], ["C", 0.8333, 0.1667, 0.1743], ["Si", 1.0, 0.5, 0.2147], ["Si", 0.1667, 0.8333, 0.2147], ["Si", 0.0, 0.0, 0.2147], ["Si", 0.1667, 0.3333, 0.2147], ["Si", 0.3333, 0.6667, 0.2147], ["Si", 0.3333, 0.1667, 0.2147], ["Si", 0.5, 0.5, 0.2147], ["Si", 0.6667, 0.8333, 0.2147], ["Si", 0.5, 1.0, 0.2147], ["Si", 0.6667, 0.3333, 0.2147], ["Si", 0.8333, 0.6667, 0.2147], ["Si", 0.8333, 0.1667, 0.2147], ["C", 0.1667, 0.6667, 0.2282], ["C", 0.3333, 0.0, 0.2282], ["C", 0.1667, 0.1667, 0.2282], ["C", 0.3333, 0.5, 0.2282], ["C", 0.5, 0.8333, 0.2282], ["C", 0.5, 0.3333, 0.2282], ["C", 0.6667, 0.6667, 0.2282], ["C", 0.8333, 0.0, 0.2282], ["C", 0.6667, 0.1667, 0.2282], ["C", 0.8333, 0.5, 0.2282], ["C", 0.0, 0.8333, 0.2282], ["C", 0.0, 0.3333, 0.2282], ["H", 0.1667, 0.6667, 0.251], ["H", 0.3333, 0.0, 0.251], ["H", 0.1667, 0.1667, 0.251], ["H", 0.3333, 0.5, 0.251], ["H", 0.5, 0.8333, 0.251], ["H", 0.5, 0.3333, 0.251], ["H", 0.6667, 0.6667, 0.251], ["H", 0.8333, 0.0, 0.251], ["H", 0.6667, 0.1667, 0.251], ["H", 0.8333, 0.5, 0.251], ["H", 0.0, 0.8333, 0.251], ["H", 0.0, 0.3333, 0.251], ["O", 0.9129, 0.3827, 0.7566], ["Mg", 0.6789, 0.6803, 0.942], ["Mg", 0.2164, 0.4953, 0.6465], ["O", 0.6587, 0.8316, 0.9634], ["O", 0.0292, 0.9585, 0.7786], ["O", 0.0324, 0.0047, 0.9645], ["O", 0.681, 0.5524, 0.9099], ["O", 0.8629, 0.0696, 0.9187], ["O", 0.5428, 0.8965, 0.7471], ["O", 0.1558, 0.272, 0.9077], ["O", 0.9943, 0.4948, 0.9655], ["O", 0.9896, 0.4678, 0.6191], ["Mg", 0.4503, 0.4341, 0.6924], ["O", 0.7404, 0.8819, 0.7087], ["Mg", 0.2552, 0.2357, 0.6448], ["O", 0.1234, 0.6926, 0.7148], ["O", 0.1623, 0.8925, 0.801], ["B", 0.1382, 0.6025, 0.6963], ["O", 0.3572, 0.8116, 0.9234], ["Mg", 0.2256, 0.4945, 0.8257], ["B", 0.6239, 0.0092, 0.7652], ["O", 0.4936, 0.9896, 0.6211], ["O", 0.6075, 0.3749, 0.8494], ["Mg", 0.6428, 0.0236, 0.7084], ["O", 0.9332, 0.5569, 0.8729], ["Mg", 0.8299, 0.4938, 0.9458], ["O", 0.3341, 0.6962, 0.9659], ["B", 0.6151, 0.408, 0.9121], ["B", 0.1691, 0.8507, 0.6464], ["B", 0.031, 0.829, 0.7824], ["O", 0.2188, 0.6396, 0.6722], ["Mg", 0.2025, 0.7498, 0.8174], ["B", 0.6554, 0.2068, 0.8967], ["O", 0.9852, 0.6533, 0.9187], ["O", 0.5678, 0.6366, 0.6923], ["B", 0.7613, 0.2416, 0.6774], ["Mg", 0.1889, 0.1681, 0.9411], ["Mg", 0.692, 0.0236, 0.943], ["O", 0.5353, 0.467, 0.8102], ["O", 0.7895, 0.0411, 0.8321], ["O", 0.618, 0.1519, 0.6781], ["Mg", 0.4695, 0.1234, 0.6476], ["O", 0.1731, 0.1243, 0.6811], ["O", 0.5114, 0.4806, 0.9649], ["O", 0.5132, 0.4811, 0.6191], ["O", 0.3316, 0.1525, 0.6186], ["O", 0.6971, 0.8582, 0.6188], ["O", 0.0852, 0.5554, 0.8358], ["B", 0.8273, 0.8944, 0.6306], ["O", 0.8384, 0.2202, 0.6992], ["Mg", 0.8271, 0.6943, 0.879], ["O", 0.6049, 0.7426, 0.773], ["B", 0.7003, 0.3246, 0.8507], ["O", 0.7049, 0.3454, 0.9087], ["O", 0.2173, 0.3777, 0.8584], ["B", 0.496, 0.3373, 0.9553], ["B", 0.8434, 0.954, 0.9039], ["O", 0.6027, 0.0829, 0.9111], ["O", 0.3393, 0.6611, 0.6207], ["Mg", 0.4462, 0.9242, 0.8889], ["O", 0.2866, 0.928, 0.6632], ["O", 0.9623, 0.9852, 0.6184], ["O", 0.5441, 0.8503, 0.6818], ["B", 0.1021, 0.9338, 0.8892], ["O", 0.2631, 0.1579, 0.7969], ["B", 0.7289, 0.9589, 0.8556], ["O", 0.8579, 0.2063, 0.7937], ["B", 0.1585, 0.2367, 0.6896], ["O", 0.8168, 0.9452, 0.8745], ["O", 0.6359, 0.3429, 0.9656], ["O", 0.6605, 0.2026, 0.8674], ["O", 0.3629, 0.2105, 0.9664], ["O", 0.4022, 0.3096, 0.7299], ["O", 0.492, 0.3353, 0.6591], ["B", 0.8551, 0.8706, 0.712], ["O", 0.8299, 0.3855, 0.8364], ["O", 0.8317, 0.6667, 0.9648], ["Mg", 0.1492, 0.6469, 0.9411], ["B", 0.9886, 0.3083, 0.7045], ["Mg", 0.9966, 0.2881, 0.9354], ["B", 0.9891, 0.5557, 0.8996], ["B", 0.5099, 0.7528, 0.7569], ["O", 0.055, 0.2275, 0.7087], ["O", 0.0388, 0.4687, 0.9092], ["O", 0.9606, 0.6967, 0.7737], ["O", 0.9637, 0.8599, 0.7153], ["O", 0.3477, 0.837, 0.8514], ["O", 0.2051, 0.6402, 0.7824], ["Mg", 0.0046, 0.8349, 0.942], ["B", 0.5487, 0.3886, 0.633], ["O", 0.8626, 0.6747, 0.6205], ["O", 0.0331, 0.7874, 0.6596], ["O", 0.8301, 0.1885, 0.9648], ["O", 0.4266, 0.6855, 0.829], ["O", 0.5799, 0.8821, 0.8611], ["Mg", 0.5913, 0.6737, 0.8104], ["B", 0.2833, 0.5791, 0.7729], ["O", 0.1498, 0.3132, 0.9637], ["O", 0.0549, 0.4521, 0.703], ["O", 0.6328, 0.3369, 0.6195], ["O", 0.4833, 0.3246, 0.9248], ["B", 0.3958, 0.8292, 0.951], ["B", 0.6166, 0.4921, 0.834], ["B", 0.7582, 0.0839, 0.8069], ["O", 0.3748, 0.6411, 0.7494], ["O", 0.1736, 0.8287, 0.6182], ["B", 0.1857, 0.3261, 0.883], ["O", 0.155, 0.8139, 0.9646], ["O", 0.1738, 0.3313, 0.6199], ["O", 0.8324, 0.8213, 0.6545], ["B", 0.1628, 0.0246, 0.7931], ["O", 0.6241, 0.9953, 0.7943], ["O", 0.8448, 0.3468, 0.658], ["B", 0.3517, 0.173, 0.7272], ["B", 0.6018, 0.7718, 0.6917], ["Mg", 0.3976, 0.8137, 0.6516], ["O", 0.3086, 0.0405, 0.7259], ["Mg", 0.0369, 0.5918, 0.7531], ["B", 0.9544, 0.498, 0.8475], ["Mg", 0.1526, 0.8901, 0.7006], ["O", 0.8423, 0.8321, 0.9146], ["O", 0.2777, 0.4638, 0.7871], ["O", 0.7112, 0.1388, 0.7519], ["O", 0.2514, 0.3711, 0.6761], ["B", 0.8882, 0.3369, 0.6314], ["B", 0.8347, 0.2544, 0.7671], ["B", 0.909, 0.7563, 0.6449], ["Mg", 0.3722, 0.3501, 0.7854], ["O", 0.8403, 0.2045, 0.6187], ["B", 0.4486, 0.7986, 0.8451], ["O", 0.0361, 0.858, 0.8681], ["O", 0.6983, 0.6315, 0.8436], ["O", 0.1602, 0.9985, 0.9124], ["O", 0.4886, 0.9618, 0.9644]]}, "definitions": "The barrier for holes is the channel's valence edge less the insulator's, and that for electrons is the insulator's conduction edge less the channel's. By our own rule, the glass's valence edge passes over one filled level for every 20 anions, which in oxides usually puts it 0.2 to 0.7 eV under the highest, and with nitrogen can put it further. Its conduction edge passes over up to as many empty levels that are spread over fewer than ten atoms.", "run_times": ["r²SCAN and HSE06 on the channel's crystal (8 atoms): 8 s on 16 vCPUs (Intel Xeon).", "melt, quench and vibrations of the glass with PET-MAD, 6 runs (131 atoms): 1,390 to 1,945 s each on 4 vCPUs (Intel Xeon).", "r²SCAN relaxation of the glass in the DFT code, 6 runs (131 atoms): 235 to 825 s each on 16 vCPUs (AMD EPYC).", "levels of the glass in the DFT code, once with HSE06 and twice with dielectric-dependent PBE0, 6 runs (131 atoms): 247 to 643 s each on 16 vCPUs (AMD EPYC, Intel Xeon).", "melt and quench of the insulator on the channel with PET-MAD, 10 runs (302 atoms): 1,370 to 2,985 s each on 16 vCPUs (AMD EPYC, Intel Xeon).", "r²SCAN relaxation of the stack in the DFT code, 10 runs (398 atoms): 210 to 527 s each on 16 vCPUs (AMD EPYC, Intel Xeon)."]}